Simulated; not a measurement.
{"formula": "Hf2Ni2Si3", "space_group": "Cmcm", "property": "optical response and colour of a metal", "method": {"name": "r²SCAN", "program": "dft", "known_error": "In our tests on 21 metals, its reflectance near 633 nm missed the measured one by 4 percentage points in the median, but by 19 to 28 in copper, TiN and AuAl₂, and in an earlier test by 38 in VN."}, "notes": ["The spectrum is that of independent particles, without local fields or spin–orbit coupling. The free electrons' damping isn't calculated, but taken as 0.1 eV. The transitions between bands are smeared by 0.1 eV, and their lifetimes, which would smooth peaks and dips, are left out.", "A reflectance is a flat surface's at normal incidence, and the colour is that of its mirror reflection in daylight. They and ε are means over polarisations. The film is free-standing and has that mean ε, and the sunlight is AM1.5G. The sphere is far smaller than the wavelength, and a value for a range is a mean over photon energy.", "The lowest plasmon is taken as the first energy at which ε₁ rises through zero with an ε₂ under 2, or under 5 if that zero is sharp. The strongest peak of energy loss can lie far higher. Over 8 eV ε₁ often grazes zero, so the plasmon can be many eV wide, and another zero could have counted. Its energy hasn't been tested against measurement."], "structure": {"cell": {"a": 3.826, "b": 16.439, "c": 6.373}, "sites": [["Hf", "4c", 0, 0.0513, 0.25], ["Hf", "4c", 0, 0.8447, 0.25], ["Ni", "8f", 0, 0.3065, 0.5531], ["Si", "4c", 0, 0.2217, 0.25], ["Si", "8f", 0, 0.4346, 0.0623]], "relaxed_in": "r²SCAN", "starting_structure": "a calculated one from the Alexandria database"}, "values": {"unscreened_plasma_energy_of_free_electrons_eV": 2.45, "least_unscreened_plasma_energy_over_polarisations_eV": 1.81, "polarisation_of_plasmon_and_onset": "along a", "lowest_plasmon_eV": 19.34, "interband_onset_eV": null, "reflectance_percent": {"450 nm": 47, "550 nm": 53, "633 nm": 54, "650 nm": 54}, "permittivity_at_633_nm": {"ε1": 4.3, "ε2": 24}, "interband_ε2": {"0.5 eV": 59, "0.75 eV": 41, "1 eV": 29, "1.25 eV": 27, "1.5 eV": 27, "2 eV": 23, "3 eV": 15, "5 eV": 12}, "colour_CIELAB": {"L*": 78, "a*": 0, "b*": 5, "C*": 5}, "sunlight_absorbed_by_an_opaque_piece_percent": 46, "daylight_through_a_10_nm_film_percent": 21, "width_of_hyperbolic_range_eV": 0.0, "absorption_of_a_small_sphere_in_water_um2_per_um3": {"400 to 700 nm": 13, "700 to 1350 nm": 4.3}, "mean_interband_ε2_from_800_to_2500_nm": 35}, "ground_state": {"method": "r²SCAN", "program": "dft", "energy_above_hull_meV_per_atom": 52, "magnetic_order": "none"}, "notes_on_the_results": {"notes": ["The free electrons' plasma energy is 2.45 eV (2.8 along a, 1.8 along b and 2.7 along c). The plasmon is given for light polarised along a, where the crystal conducts best. That polarisation's ε₁ first rises through zero at 0.90 eV, but with an ε₂ of 30 that is too damped to count as a plasmon. The lowest zero that is sharp, or has little loss, is the plasmon at 19.34 eV.", "For light polarised along a, the ε₂ of the transitions between bands is already over 1 at 0.3 eV, the lowest energy that is looked at, so no onset is given. A clear window, in which it stays under 1 just above the plasmon, is looked for only where the plasmon lies under 5 eV.", "The absorption of a small sphere of it in water has no strong, clear peak between 0.5 and 5 eV, but rises to 41 μm² per μm³ by 5 eV. The sphere's plasmon needs ε₁ near −3.5 and a small ε₂.", "From 0.3 eV, the lowest energy that is looked at, to 0.89 eV, ε₁ is negative for one polarisation and positive for another, and that is the widest of several such stretches. But to count as hyperbolic it has to be larger in size than ε₂ in both, and no such range is 0.05 eV wide. Within that stretch it comes nearest at 0.32 eV, where ε is −36 + 112i along a, 44 + 71i along b and −29 + 113i along c."]}, "run_times": {"this_property": ["r²SCAN single point with independent-particle optics (14 atoms, 360 k-points, 180-point k-mesh for the optics, 203 bands, k·p interpolation between the k-points): 8.0 min on 4 vCPUs (Intel Xeon Platinum 8175M)."]}}